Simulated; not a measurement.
{"formula": "Mg2CdBr6·12H2O", "space_group": "R-3", "property": "refractive index and optical absorption", "method": {"name": "r²SCAN+rVV10 by independent particles, moved to HSE06's gap, without excitons, local fields, phonons or spin–orbit coupling", "program": "dft", "known_error": "In our tests on three crystals of molecules or rare-gas atoms the refractive index was 6 to 9% too high, partly because their relaxed cells are denser than the measured ones."}, "notes": ["The onsets rest on HSE06's gap, which is too narrow in such crystals, and leave out excitons, which lower a real edge and so take back much of that error, or reverse it. In our two tests, that gap lay 0.3 and 0.4 eV above the measured edge of absorption.", "The remaining notes are on the crystal's structure and ground state.", "In a crystal of molecules, the gap in r²SCAN+rVV10 was typically 35 to 45% narrower than by G₀W₀ in our tests."], "caution": "Some of these results are doubtful; see the notes after them.", "structure": {"cell": {"a": 10.227, "c": 17.784}, "sites": [["Mg", "6c", 0, 0, 0.323], ["Cd", "3a", 0, 0, 0], ["O", "18f", 0.0673, 0.1912, 0.3861], ["O", "18f", 0.07, 0.1874, 0.7437], ["H", "18f", -0.0022, 0.7799, 0.588], ["H", "18f", 0.0315, 0.1805, 0.7947], ["H", "18f", 0.0536, 0.5546, 0.4084], ["H", "18f", 0.0872, 0.8292, 0.4011], ["Br", "18f", 0.0757, 0.8273, 0.0926]], "relaxed_in": "r²SCAN+rVV10", "starting_structure": "a calculated one from the Materials Project"}, "values": {"refractive_index_at_long_wavelengths": 1.65, "electronic_permittivity": 2.71, "refractive_index_at_589_nm": 1.67, "refractive_index_at_589_nm_by_polarisation": {"across c": 1.68, "along c": 1.66}, "birefringence_at_long_wavelengths": 0.015, "birefringence_at_589_nm": 0.016, "abbe_number": 37, "onset_of_direct_absorption_at_1_per_μm_eV": 5.12, "onset_above_band_gap_eV": 0.24, "onset_of_direct_absorption_at_10_per_μm_eV": 5.44, "direct_absorption_at_589_nm_per_μm": 0, "efficiency_of_an_ideal_solar_cell_0.5_μm_thick_by_direct_absorption_percent": 0.0}, "ground_state": {"method": "r²SCAN+rVV10", "program": "dft", "energy_above_hull_meV_per_atom": 0, "magnetic_order": "none"}, "notes_on_the_results": {"notes": ["Every transition is moved up by 0.70 eV, which makes the least direct gap 4.91 eV, as in HSE06. The band gap in HSE06 is 4.89 eV, and without phonons nothing is absorbed between the two.", "The transition across r²SCAN+rVV10's least direct gap, at Γ, is forbidden or nearly so: its Kane energy 2|p|²/m is under 0.01 eV. The first transition at that point whose mean Kane energy is 1 eV or more lies 0.23 eV higher.", "The polarisations' onsets lie close together: their spread, from where one reaches 1 per μm to where all do, is 0.04 eV.", "Up to 12 eV, the mean ε₂, smoothed by 0.1 eV, has peaks of 1.3 at 5.8 eV, 2.0 at 7.0 eV, 3.6 at 9.1 eV and 3.2 at 10.3 eV.", "Spin–orbit coupling, which is left out, narrows the band gap by 0.09 eV, and may move the onsets by as much."]}, "run_times": {"this_property": ["HSE06 single point with band energies (45 atoms, 3×3×3 k-mesh, bands at 3 k-points): 39 s on 16 vCPUs (AMD EPYC).", "r²SCAN+rVV10 single point with independent-particle optics (45 atoms, 50 k-points, 210 bands, k·p interpolation between the k-points): 34 s on 16 vCPUs (AMD EPYC).", "r²SCAN+rVV10 single point with independent-particle optics (45 atoms, 50 k-points, 1 k-point for the optics, 73 empty bands): 20 s on 16 vCPUs (AMD EPYC).", "Together these used 25 vCPU-minutes."]}}